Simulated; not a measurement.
{"film": "amorphous Ga–Zn oxide (Ga:Zn = 1:1)", "defect": "an oxygen vacancy", "method": "Plane-wave PAW DFT in VASP 6.6.1, with the potentials In_d, Ga_d_GW, Zn, O and H, at 450 eV, in a periodic amorphous cell of about 72 metal atoms, made self-consistent at the one k-point (¼, ¼, ¼). Each run begins with a rough one in PBEsol, which in a charged cell gives a BRMIX warning, as it starts from neutral atoms. Every run is a single point at a structure that r²SCAN relaxed in our DFT code, in a cell that a learned potential had quenched. A defect's structure is a minimum from a search about one site. It needn't be the lowest there, nor its charge the stable one. The cell has one defect for about 100 O, and a uniform background cancels any charge. Its O are matched to the perfect film's by the least movement, which also names any vacant site, and a distance from the defect is from the nearest of that site and its H. The O K edge is the absorption of X-rays by one O's 1s electron, in the dipole approximation, as the mean of three polarisations. The cell is made self-consistent, without spin, with a whole 1s electron or half of one taken from that O and from the cell, in the meta-GGA r²SCAN or LAK. With that density held, the empty levels are found at four special k-points. A line's energy is its level, plus the cost in total energy of the whole hole in the same functional, plus one constant for each method, which puts crystalline ZnO's highest peak at 537.6 eV, the median of seven published spectra, which span 1.1 eV. Lines are Gaussians, 1 eV wide at half height, and there are no vibrations or excitations of a second electron. Everything is for 528 to 548 eV. The edge is where the cross-section first reaches 0.25 Mb, the mean energy is weighted by it, and a peak is a maximum that stands out by 3% of the highest. An initial-state shift is the depth of r²SCAN's 1s level with no hole, less the mean in the perfect cell. For that, the levels of the half of the atoms that lie furthest from the defect are aligned with the perfect cell's. The O is the hydroxyl's, or at a vacancy the one within 4 Å whose level the vacancy changes most, up or down. It's compared with the O at the same site of the perfect film. A film's spectrum would be the mean over all its O. In, Ga and Zn count as bonded to O within 2.65, 2.35 and 2.5 Å, and to H within 2.45, 2.2 and 2.25, and H to O within 1.3.", "film's_making": "The film is modelled by 8 cubic, periodic and stoichiometric cells of 162 atoms, with no surface and no hydrogen of their own. A learned potential cooled each from a melt, at 10 K/ps from 1,900 to 700 K, at no pressure. r²SCAN relaxed the cells to zero pressure, though a cube keeps a shear stress of about 1 GPa, and aged them: it put a vacancy (neutral, and +2) or a proton at each O, or a hydride beside each metal atom, relaxed, undid that and relaxed again, and kept any form that was over 0.04 eV lower with no O–O or metal–metal bond. A wider search can still find lower ones. A sputtered or ALD film isn't made so, and its structure may differ.", "known_errors": "At three sites in r²SCAN with a whole hole, a 3×3×3 mesh in place of the four k-points changed the cross-section by 1% on average, and moved the edge and peaks by at most 0.1 eV, though a faint peak can come or go. No larger cell was tried, and no second code has repeated a spectrum.", "lab_check": "Six measured peaks of crystalline β-Ga₂O₃, In₂O₃ and Mg(OH)₂ were compared with our nearest ones. On the scale that we had fixed beforehand, from the highest peaks of ZnO and MgO, r²SCAN's with a whole hole were 1.0 eV off on average, or 30% of the peaks' spacing, which misses our bar of 15%. That matched different peaks of MgO, so after seeing the spectra we set the scale here on ZnO alone. On it the miss is 0.5 eV (15%) with a whole hole in either functional, which is no fresh test. Half a hole does as well on the oxides, but gives no separate first peak in the hydroxide. The heights weren't checked, and we found no measured spectrum of a film like these or of a defect.", "series": "O K edges: oxygen vacancies in amorphous Ga–Zn oxide (Ga:Zn = 1:1)", "cell": {"name": "cell 3, site 89", "atoms_with_no_defect": "Ga36 Zn36 O90", "side_Å": 12.71, "film's_density_g/cm³": 5.17}, "charge": "0", "metals_about_the_vacant_site_in_the_perfect_film": "GaZn3", "atoms_within_4_Å_of_the_defect_or_described_below,_by_their_numbers_in_this_cell,_xyz_in_Å": "the vacant site: 0.00 0.00 0.00; Zn 36: -0.07 -0.32 -1.57; Ga 14: -0.86 -1.10 0.84; Zn 58: -0.58 1.61 0.48; O 108: -2.26 1.66 -0.43; O 141: -0.45 -1.12 2.63; O 119: 0.89 2.77 -0.19; O 147: 1.25 -1.88 -1.84; O 145: -1.81 -1.17 -2.01; O 95: -1.05 1.43 2.37; Ga 16: -2.82 0.01 -0.95; Zn 60: 2.32 1.80 0.71; O 120: 1.88 0.71 2.29; O 154: -2.82 -1.04 0.62; O 107: -0.61 -2.99 0.36; O 73: -0.21 1.11 -2.87; O 153: 3.20 0.24 -0.08; Ga 21: 1.16 -3.02 -0.35; Zn 45: 2.78 -0.87 1.52; Ga 1: 0.38 0.52 3.31; O 83: 2.11 -2.58 1.13; Zn 65: 0.46 2.84 -2.19; Zn 42: 3.15 -0.94 -1.56", "O": "atom 154", "is": "the most changed O within 4 Å", "neighbours_(and_how_many_O_each_metal_has)": "Ga at 1.85 Å (4 O), Ga at 1.89 Å (4 O), Ga at 1.98 Å (3 O)", "from_the_defect_Å": 3.07, "in_the_perfect_film": "Ga at 1.86 Å (4 O), Ga at 1.90 Å (4 O), Ga at 1.90 Å (4 O)", "moved_from_there_Å": 0.03, "initial-state_shift_in_r²SCAN_eV": 0.43, "of_which_the_change_from_the_perfect_film_eV": -0.25, "absorption_in_the_perfect_film": {"cross-section_in_Mb_at_every_0.5_eV_from_528_eV": {"r²SCAN, whole hole": "0.00 0.00 0.00 0.00 0.00 0.00 0.00 0.00 0.02 0.08 0.22 0.45 0.74 1.00 1.16 1.16 0.98 0.86 0.94 1.16 1.28 1.09 0.92 0.79 0.63 0.47 0.42 0.41 0.38 0.35 0.32 0.30 0.29 0.27 0.25 0.24 0.25 0.26 0.30 0.36 0.40", "r²SCAN, half a hole": "0.00 0.00 0.00 0.00 0.00 0.00 0.00 0.01 0.05 0.12 0.23 0.36 0.51 0.69 0.92 1.00 0.91 0.88 0.99 1.27 1.43 1.49 1.45 1.20 0.91 0.74 0.67 0.60 0.52 0.45 0.41 0.39 0.36 0.32 0.29 0.29 0.29 0.31 0.36 0.41 0.42", "LAK, whole hole": "0.00 0.00 0.00 0.00 0.00 0.00 0.00 0.01 0.03 0.09 0.24 0.47 0.75 0.99 1.12 1.13 0.97 0.86 0.93 1.12 1.21 1.05 0.91 0.78 0.59 0.43 0.39 0.39 0.36 0.34 0.31 0.29 0.28 0.26 0.24 0.23 0.24 0.26 0.30 0.37 0.38"}, "peaks_in_eV_(and_Mb)": {"r²SCAN, whole hole": "535.3 (1.19), 537.9 (1.28)", "r²SCAN, half a hole": "535.4 (1.00), 538.6 (1.50)", "LAK, whole hole": "535.3 (1.15), 537.9 (1.22)"}, "edge_eV": {"r²SCAN, whole hole": 533.08, "r²SCAN, half a hole": 533.08, "LAK, whole hole": 533.03}, "mean_energy_eV": {"r²SCAN, whole hole": 538.66, "r²SCAN, half a hole": 539.18, "LAK, whole hole": 538.62}}, "absorption_with_the_defect": {"cross-section_in_Mb_at_every_0.5_eV_from_528_eV": {"r²SCAN, whole hole": "0.00 0.00 0.00 0.00 0.00 0.00 0.00 0.03 0.10 0.20 0.37 0.65 0.88 0.90 0.91 0.96 0.91 0.89 1.02 1.14 1.04 0.86 0.79 0.78 0.63 0.53 0.47 0.45 0.42 0.37 0.34 0.32 0.29 0.26 0.25 0.26 0.29 0.30 0.35 0.40 0.40", "r²SCAN, half a hole": "0.00 0.00 0.00 0.00 0.00 0.00 0.01 0.06 0.12 0.23 0.36 0.54 0.70 0.76 0.81 0.88 0.87 0.90 1.06 1.25 1.32 1.21 1.18 1.05 0.88 0.75 0.69 0.64 0.54 0.49 0.45 0.41 0.35 0.30 0.31 0.33 0.34 0.37 0.41 0.43 0.44", "LAK, whole hole": "0.00 0.00 0.00 0.00 0.00 0.00 0.00 0.04 0.12 0.21 0.39 0.68 0.88 0.87 0.88 0.93 0.89 0.89 1.00 1.10 1.00 0.84 0.79 0.74 0.58 0.49 0.44 0.42 0.40 0.36 0.33 0.30 0.28 0.26 0.24 0.26 0.29 0.31 0.35 0.39 0.38"}, "peaks_in_eV_(and_Mb)": {"r²SCAN, whole hole": "535.5 (0.96), 537.5 (1.14)", "r²SCAN, half a hole": "537.9 (1.33)", "LAK, whole hole": "535.5 (0.93), 537.5 (1.10)"}, "edge_eV": {"r²SCAN, whole hole": 532.68, "r²SCAN, half a hole": 532.6, "LAK, whole hole": 532.64}, "mean_energy_eV": {"r²SCAN, whole hole": 538.68, "r²SCAN, half a hole": 539.1, "LAK, whole hole": 538.64}}, "change_from_the_perfect_film_eV": {"edge": {"r²SCAN, whole hole": -0.4, "r²SCAN, half a hole": -0.48, "LAK, whole hole": -0.39}, "mean energy": {"r²SCAN, whole hole": 0.03, "r²SCAN, half a hole": -0.08, "LAK, whole hole": 0.02}}, "run_times": ["r²SCAN ground state, with core levels and field gradients, in VASP, 2 runs (161 to 162 atoms): 385 to 504 s each on 16 vCPUs (Intel Xeon).", "r²SCAN single point with a core hole, and its absorption at that density, in VASP, 2 runs (161 to 162 atoms): 1,918 to 2,068 s each on 16 vCPUs (Intel Xeon).", "r²SCAN single point with half a core hole, and its absorption at that density, in VASP, 2 runs (161 to 162 atoms): 1,599 to 2,138 s each on 16 vCPUs (Intel Xeon).", "LAK single point with a core hole, and its absorption at that density, in VASP, 2 runs (161 to 162 atoms): 1,155 to 1,915 s each on 16 vCPUs (AMD EPYC).", "LAK ground state, with core levels and field gradients, in VASP, 2 runs (161 to 162 atoms): 449 to 584 s each on 16 vCPUs (Intel Xeon)."]}